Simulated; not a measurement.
{"formula": "Zr5Rh2In4", "space_group": "Pbam", "property": "pair of antisites", "of": {"defect": "In and Zr on each other's sites", "charge": 0}, "method": {"name": "r²SCAN supercell, relaxed in a fixed cell", "program": "dft", "known_error": "It wasn't checked against measurement; in our tests larger cells changed it by up to 0.52 eV, and may change it by more where the two atoms aren't neighbours or leave their sites."}, "notes": ["Two nearby atoms of unlike elements, from among In, Rh and Zr, were exchanged in a supercell of 88 atoms that repeats every 10.2 Å, and all atoms were relaxed in the fixed cell.", "An element's sites are numbered in the order in which the structure lists them."], "structure": {"cell": {"a": 7.601, "b": 17.472, "c": 3.406}, "sites": [["Zr", "2a", 0, 0, 0], ["Zr", "4g", 0.1387, 0.4193, 0], ["Zr", "4g", 0.2385, 0.7219, 0], ["Rh", "4h", 0.0533, 0.3069, 0.5], ["In", "4h", 0.0596, 0.8501, 0.5], ["In", "4h", 0.1984, 0.5675, 0.5]], "relaxed_in": "r²SCAN", "starting_structure": "a measured one from the Crystallography Open Database"}, "values": {"energy_to_exchange_two_nearby_atoms_eV": 2.0}, "ground_state": {"method": "r²SCAN", "program": "dft", "energy_above_hull_meV_per_atom": 0, "magnetic_order": "none"}, "notes_on_the_results": {"notes": ["The cheapest pair that stays exchanged is In1–Zr2 (3.10 Å), whose exchange takes 2.00 eV.", "The mean distance to the atoms that were nearest to each site goes from 3.09 to 3.09 Å with Zr on In1's site (5 Zr, 2 In and 2 Rh, which end at 3.01 to 3.20 Å) and from 2.68 to 2.75 Å with In on Zr2's site (2 Rh).", "The exchanged atoms' moments: Zr +0.6 μB, against +0.0 on its own site. Each is counted in a sphere whose size follows the atom's shortest bond, so part of a change can come from that. It has a moment of 1.66 μB.", "The final run's finer k-points raised the swap's energy by 0.08 eV, which is included. A learned potential (PET-OMat) gave DFT its first guesses, and found no other low minimum by pushing the atoms around this pair, leaving aside any in which it goes back. Also relaxed: In2–Zr1 (3.09 Å), 0.02 eV higher; In1–Zr1 (3.16 Å), 0.02 eV higher; In2–Zr2 (3.13 Å), 0.12 eV higher; In1–Rh (2.87 Å), 0.19 eV higher; In2–Rh (2.91 Å), 0.21 eV higher; In2–Zr2 (3.09 Å), 0.22 eV higher; In1–Zr3 (3.23 Å), 0.25 eV higher; In2–Zr3 (3.20 Å), 0.27 eV higher; In1–Zr3 (3.13 Å), 0.28 eV higher; In1–Rh (3.04 Å), 0.29 eV higher. Part of that comparison is only on the relaxation's coarser k-points. Rh–Zr3 (2.84 Å) doesn't count, since on relaxing one of the two atoms goes back to its own site. Further pairs were relaxed only with that potential, which puts Rh–Zr1 (5.08 Å), Rh–Zr1 (5.65 Å), Rh–Zr3 (2.76 Å) and Rh–Zr1 (5.64 Å) higher, though it can misrank them, but can't rule out Rh–Zr2 (2.68 Å)."]}, "run_times": {"this_property": ["The learned potential PET-OMat, relaxations of a supercell with an antisite pair (88 atoms, 17 defect positions): 44 s on 16 vCPUs (Intel Xeon).", "r²SCAN relaxation in a fixed cell, 19 runs (88 atoms, 8 k-points): from 75 s (5 steps) to 15 min (spin-polarised, 6 steps) on 16 vCPUs, summing to 91 min.", "r²SCAN single point, 18 runs: from 44 s (22 atoms, 384 k-points) to 8.8 min (88 atoms, 8 k-points, spin-polarised) on 16 vCPUs, summing to 84 min.", "r²SCAN single point (22 atoms, 32 k-points): 23 s on 4 vCPUs (Intel Xeon).", "r²SCAN single point, 4 runs (88 atoms, 96 k-points, spin-polarised): 20 to 28 min each on 32 vCPUs (Intel Xeon), summing to 1.7 h.", "Together these used 101 vCPU-hours.", "Its runs, timed or not, include those on the perfect crystal."]}}